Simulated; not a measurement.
{"formula": "Nb4B3C2", "space_group": "Cmcm", "property": "Seebeck coefficient against doping and temperature", "of": {"carriers": "electrons"}, "method": {"name": "Boltzmann equation at a constant relaxation time, on r²SCAN's bands with spin–orbit coupling", "program": "The DFT code and BoltzTraP2 26.3.1", "known_error": "In our tests on six undoped semimetals at 300 K, it had the wrong sign in four, and missed the measured coefficients by 9 to 177 μV/K. In later tests with the DFT code on ScAs and WSi₂, whose bands overlap by over 1 eV, it had the right signs, and missed their small coefficients by up to 7 μV/K. Our only test on a doped crystal whose bands overlap by over 0.1 eV in r²SCAN was Cu₃SbSe₄, which is really a semiconductor, and there it missed measured coefficients by up to 340 μV/K."}, "notes": ["Each mass is that of one parabolic band with as many electrons and the same conductivity or Seebeck coefficient. Those are of the electrons alone, and count the undoped crystal's own among them.", "The values without an axis are for grains of all orientations side by side.", "While one sign of carrier conducts, the coefficient depends on how the relaxation time changes with energy, and not on its length. The second set of values has scattering in proportion to the density of states, which in doped crystals missed measurements by more, nearly always falling short, and sometimes had the wrong sign. Among undoped semimetals it had the measured sign in CoSi, NbP, NbAs, TaAs and ScAs, but on r²SCAN's bands not in Fe₂VAl.", "Doping only moves the Fermi level in the static crystal's bands, which is crude at 10²¹ per cm³. Phonon drag and polarons are left out, and whether the crystal can be so doped or so heated isn't calculated."], "caution": "Some of these results are doubtful; see the notes after them.", "structure": {"cell": {"a": 3.24, "b": 37.634, "c": 3.141}, "sites": [["Nb", "4c", 0, 0.0358, 0.25], ["Nb", "4c", 0, 0.6618, 0.25], ["Nb", "4c", 0, 0.7807, 0.25], ["Nb", "4c", 0, 0.8946, 0.25], ["B", "4c", 0, 0.4398, 0.25], ["B", "4c", 0, 0.4882, 0.25], ["B", "4c", 0, 0.5856, 0.25], ["C", "4c", 0, 0.7201, 0.25], ["C", "4c", 0, 0.8382, 0.25]], "relaxed_in": "r²SCAN", "starting_structure": "a measured one from the Crystallography Open Database"}, "values": {"seebeck_coefficient_microvolt_per_K": null}, "ground_state": {"method": "r²SCAN", "program": "dft", "energy_above_hull_meV_per_atom": 0, "magnetic_order": "none"}, "notes_on_the_results": {"notes": ["The interpolation misses further points by about 15 meV, which is more than our check allows. So the figures are only a guide, and aren't counted as this crystal's values.", "The undoped crystal's own electrons and holes change the coefficient by 10 μV/K or more up to 10²⁰ per cm³ at 300 K, up to 10²¹ at 600 K and up to 10²¹ at 900 K, and the second set's often at heavier doping and lower temperature too. Those values hang on the overlap, and on giving electrons and holes the same relaxation time. r²SCAN can close a real gap.", "The bands have an overlap of 2.38 eV, against an overlap of 2.35 eV without spin–orbit coupling. A narrow gap or an overlap can change much with the method, and these results with it.", "Within 0.3 eV of their bottom, the conduction bands have minima at a point near k = (0, 0, 0.05) (2 valleys), at a point near k = (0, 0, 0.15) (2 valleys, 0.13 eV higher), at a point near k = (0.07, 1, 0.17) (4 valleys, 0.16 eV higher), at a point near k = (0.06, 0.01, 0.18) (4 valleys, 0.21 eV higher) and further off at other points. Here k is in the reciprocal axes of the conventional cell. Valleys with a barrier of under 15 meV between them count as one.", "BoltzTraP2 interpolated the bands from 809 k-points that symmetry leaves distinct, and misses further points in and around the overlap by about 15 meV.", "If the real crystal has a gap, even HSE06 may leave it too narrow or closed, since the structure was relaxed without one, which can move the bonds that set it.", "The undoped values hang on the overlap, and the coefficient above all on the assumption that electrons and holes have the same relaxation time.", "The highest power factor is sought among the dopings of 10¹⁷ to 10²¹ per cm³ that give the coefficient the carriers' own sign, and leave the Fermi level within 0.5 eV of the overlap. At 300, 600 and 900 K it is still rising at one of those limits. At 300, 600 and 900 K its coefficient is under 100 μV/K in size, so the carriers' own conduction of heat would leave a poor thermoelectric."]}, "run_times": {"this_property": ["r²SCAN+SOC single point with band energies, 7 runs (18 atoms, 308 k-points): from 37 s (bands at 56 k-points) to 64 s (bands at 130 k-points) on 16 vCPUs (AMD EPYC), summing to 6.6 min.", "BoltzTraP2, band interpolation and Boltzmann transport (18 atoms, 26 bands, 809 irreducible k-points): 25 s on 4 vCPUs (Intel Xeon).", "BoltzTraP2, band interpolation and search for valleys (18 atoms, 26 bands, 809 irreducible k-points): 20 s on 4 vCPUs (Intel Xeon).", "Together these used 1.8 vCPU-hours."]}}